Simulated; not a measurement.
{"formula": "Tl2MnBr4Cl", "space_group": "P4/mmm", "property": "optical response and colour of a metal", "method": {"name": "r²SCAN+U+rVV10 (U = 1.7 eV on Mn)", "program": "dft", "known_error": "In our tests on 21 metals, its reflectance near 633 nm missed the measured one by 4 percentage points in the median, but by 19 to 28 in copper, TiN and AuAl₂, and in an earlier test by 38 in VN."}, "notes": ["The spectrum is that of independent particles, without local fields or spin–orbit coupling. The free electrons' damping isn't calculated, but taken as 0.1 eV. The transitions between bands are smeared by 0.1 eV, and their lifetimes, which would smooth peaks and dips, are left out.", "A reflectance is a flat surface's at normal incidence, and the colour is that of its mirror reflection in daylight. They and ε are means over polarisations. The film is free-standing and has that mean ε, and the sunlight is AM1.5G. The sphere is far smaller than the wavelength, and a value for a range is a mean over photon energy.", "These are the figures of the magnetic order that is given, and can change much with that order. The plasma energy and colour can be far off if the moments are false.", "The lowest plasmon is taken as the first energy at which ε₁ rises through zero with an ε₂ under 2, or under 5 if that zero is sharp. The strongest peak of energy loss can lie far higher.", "The remaining notes are on the crystal's structure and ground state.", "r²SCAN+U+rVV10 can choose the wrong magnetic order, or give one to a crystal that really has none."], "caution": "The crystal's structure or ground state is in some doubt; see the notes after the results.", "values": {"unscreened_plasma_energy_of_free_electrons_eV": 1.67, "least_unscreened_plasma_energy_over_polarisations_eV": 1.56, "polarisation_of_plasmon_and_onset": "along c", "lowest_plasmon_eV": 0.88, "interband_onset_eV": 4.06, "width_of_clear_window_above_plasmon_eV": 3.18, "reflectance_percent": {"450 nm": 13, "550 nm": 11, "633 nm": 9, "650 nm": 9}, "permittivity_at_633_nm": {"ε1": 3.5, "ε2": 0.43}, "interband_ε2": {"0.5 eV": 0.1, "0.75 eV": 0.84, "1 eV": 4.1, "1.25 eV": 4.3, "1.5 eV": 1.2, "2 eV": 0.4, "3 eV": 0.66, "5 eV": 6.2}, "colour_CIELAB": {"L*": 40, "a*": -1, "b*": -5, "C*": 6}, "sunlight_absorbed_by_an_opaque_piece_percent": 85, "daylight_through_a_10_nm_film_percent": 92, "width_of_hyperbolic_range_eV": 0.14, "absorption_of_a_small_sphere_in_water_um2_per_um3": {"400 to 700 nm": 2.4, "700 to 1350 nm": 7.3}, "mean_interband_ε2_from_800_to_2500_nm": 2.2}, "structure": {"cell": {"a": 7.182, "c": 4.828}, "sites": [["Tl", "2e", 0, 0.5, 0.5], ["Mn", "1a", 0, 0, 0], ["Br", "4j", 0.25, 0.25, 0], ["Cl", "1b", 0, 0, 0.5]], "relaxed_in": "r²SCAN+U+rVV10 (U = 1.7 eV on Mn)", "starting_structure": "a calculated one, made by putting other elements into a structure from the Materials Project or the Crystallography Open Database and relaxing it with the learned potential PET-OMat"}, "ground_state": {"method": "r²SCAN+U+rVV10", "program": "dft", "energy_above_hull_meV_per_atom": 77, "magnetic_order": "ferromagnetic"}, "notes_on_the_results": {"notes": ["The free electrons' plasma energy is 1.67 eV (1.6 across c and 1.9 along c). The plasmon is given for light polarised along c, where the crystal conducts best. With the transitions between bands, the lowest plasmon lies at 0.88 eV, where that polarisation's ε₁ rises through zero and ε₂, with the free electrons' part, is 1.1. By axis, the lowest plasmons are: 0.56 eV across c and 0.88 eV along c.", "Up to 8 eV, the mean ε₂ of the transitions between bands has local peaks of 4.3 at 1.2 eV and 6.6 at 5.7 eV. For light polarised along c, the ε₂ of the transitions between bands first reaches 1 at 4.06 eV. It stays under 1 from the plasmon up to 4.06 eV, which is a clear window of 3.18 eV.", "Between 0.5 and 5 eV, a small sphere of it in water absorbs with its most prominent peak at 1.40 eV, where its cross-section for each volume is 15 μm² per μm³ and ε is −0.14 + 3.5i for the polarisation that absorbs most. By 5 eV that cross-section has risen further, to 26. The sphere's plasmon needs ε₁ near −3.5 and a small ε₂.", "From 0.61 eV to 0.75 eV the crystal is hyperbolic: ε₁ is negative for one polarisation and positive for another, and in both larger in size than ε₂. The loss matters least at 0.65 eV, where ε is 2.4 + 1.2i across c and −3.3 + 1.7i along c. Its lower end is set by the positive ε₁, and just beyond it ε is 1.1 + 1.3i across c. Its upper end is set by the negative ε₁, and just beyond it ε is −1.3 + 1.4i along c.", "The remaining notes are on the crystal's structure and ground state.", "The Mn ions lie on a symmetry axis and, by a rough count from the net moment, may have their d level partly filled, and no run started from a Jahn–Teller distortion that alternates from ion to ion. So r²SCAN+U+rVV10 could have missed a gap that needs such a distortion, or an order of the orbitals or charges.", "The crystal comes out as a metal with its U, which suits insulators: a U favours moments, and an order of charges or orbitals that would open a gap can be missed."]}, "run_times": {"this_property": ["r²SCAN+U+rVV10 single point with independent-particle optics (8 atoms, 384 k-points, 96-point k-mesh for the optics, 114 bands, k·p interpolation between the k-points, spin-polarised): 43 s on 16 vCPUs (Intel Xeon)."]}}